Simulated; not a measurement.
{"formula": "Sr2ZnSn3", "space_group": "Pmm2", "property": "optical response and colour of a metal", "method": {"name": "r²SCAN", "program": "dft", "known_error": "In our tests on 21 metals, its reflectance near 633 nm missed the measured one by 4 percentage points in the median, but by 19 to 28 in copper, TiN and AuAl₂, and in an earlier test by 38 in VN."}, "notes": ["The spectrum is that of independent particles, without local fields or spin–orbit coupling. The free electrons' damping isn't calculated, but taken as 0.1 eV. The transitions between bands are smeared by 0.1 eV, and their lifetimes, which would smooth peaks and dips, are left out.", "A reflectance is a flat surface's at normal incidence, and the colour is that of its mirror reflection in daylight. They and ε are means over polarisations. The film is free-standing and has that mean ε, and the sunlight is AM1.5G. The sphere is far smaller than the wavelength, and a value for a range is a mean over photon energy. The dip is the lowest clear local minimum from 390 to 750 nm, and its place is only rough.", "The lowest plasmon is taken as the first energy at which ε₁ rises through zero with an ε₂ under 2, or under 5 if that zero is sharp. The strongest peak of energy loss can lie far higher. Over 8 eV ε₁ often grazes zero, so the plasmon can be many eV wide, and another zero could have counted. Its energy hasn't been tested against measurement."], "structure": {"cell": {"a": 4.707, "b": 4.8, "c": 8.081}, "sites": [["Sr", "1a", 0, 0, 0], ["Sr", "1c", 0.5, 0, 0.4881], ["Zn", "1b", 0, 0.5, 0.6722], ["Sn", "1b", 0, 0.5, 0.351], ["Sn", "1d", 0.5, 0.5, 0.1564], ["Sn", "1d", 0.5, 0.5, 0.8046]], "relaxed_in": "r²SCAN", "starting_structure": "a calculated one from the Alexandria database"}, "values": {"unscreened_plasma_energy_of_free_electrons_eV": 3.62, "least_unscreened_plasma_energy_over_polarisations_eV": 2.82, "polarisation_of_plasmon_and_onset": "along a", "lowest_plasmon_eV": 11.4, "interband_onset_eV": null, "reflectance_percent": {"450 nm": 46, "550 nm": 47, "633 nm": 41, "650 nm": 40}, "permittivity_at_633_nm": {"ε1": 7.3, "ε2": 18}, "dip_in_reflectance": {"wavelength_nm": 700, "reflectance_percent": 37}, "interband_ε2": {"0.5 eV": 41, "0.75 eV": 18, "1 eV": 17, "1.25 eV": 14, "1.5 eV": 13, "2 eV": 18, "3 eV": 12, "5 eV": 5.1}, "colour_CIELAB": {"L*": 74, "a*": -5, "b*": 0, "C*": 5}, "sunlight_absorbed_by_an_opaque_piece_percent": 51, "daylight_through_a_10_nm_film_percent": 25, "width_of_hyperbolic_range_eV": 0.0, "absorption_of_a_small_sphere_in_water_um2_per_um3": {"400 to 700 nm": 13, "700 to 1350 nm": 11}, "mean_interband_ε2_from_800_to_2500_nm": 19}, "ground_state": {"method": "r²SCAN", "program": "dft", "energy_above_hull_meV_per_atom": 77, "magnetic_order": "none"}, "notes_on_the_results": {"notes": ["The free electrons' plasma energy is 3.62 eV (4.3 along a, 2.8 along b and 3.6 along c). The plasmon is given for light polarised along a, where the crystal conducts best. That polarisation's ε₁ first rises through zero at 0.93 eV, but with an ε₂ of 17 that is too damped to count as a plasmon. The lowest zero that is sharp, or has little loss, is the plasmon at 11.40 eV.", "Up to 8 eV, the mean ε₂ of the transitions between bands has local peaks of 40 at 0.4 eV and 19 at 2.2 eV. For light polarised along a, the ε₂ of the transitions between bands is already over 1 at 0.3 eV, the lowest energy that is looked at, so no onset is given. A clear window, in which it stays under 1 just above the plasmon, is looked for only where the plasmon lies under 5 eV.", "At 633 nm, by axis, ε is 9.0 + 25i along a, 3.6 + 2.6i along b and 9.2 + 27i along c. Depending on the polarisation, it reflects 53% along a, 15% along b and 54% along c, a contrast of 39 points.", "Between 0.5 and 5 eV, a small sphere of it in water absorbs with its most prominent peak at 1.58 eV, where its cross-section for each volume is 13 μm² per μm³ and ε is −0.51 + 4.4i for the polarisation that absorbs most. By 5 eV that cross-section has risen further, to 97. The sphere's plasmon needs ε₁ near −3.5 and a small ε₂.", "From 2.20 eV to 4.82 eV, ε₁ is negative for one polarisation and positive for another, and that is the widest of several such stretches. But to count as hyperbolic it has to be larger in size than ε₂ in both, and no such range is 0.05 eV wide. Within that stretch it comes nearest at 3.76 eV, where ε is −4.3 + 11i along a, 4.5 + 8.8i along b and −5.6 + 11i along c."]}, "run_times": {"this_property": ["r²SCAN single point with independent-particle optics (6 atoms, 336 k-points, 168-point k-mesh for the optics, 99 bands, k·p interpolation between the k-points): 1.9 min on 4 vCPUs (Intel Xeon)."]}}